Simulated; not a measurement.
{"formula": "C4H8Li2O8", "space_group": "P-1", "property": "orbital make-up of the electronic states", "method": {"name": "r²SCAN+rVV10, with Löwdin's projections of the states", "program": "our DFT code", "known_error": "In our tests on 61 crystals, our DFT code and VASP agreed within 0.05 eV on a centre and 1 point on a share nine times in ten, but another choice of orbitals often changes a share by 10 to 60% of itself, and typically moves a centre by 0.1 eV, or by 0.3 for an early metal's d and 0.7 for a metal's p."}, "notes": ["Our DFT code projects the states on free atoms' orbitals, made orthogonal by Löwdin's method, and our own script averages over energy, so counts and shares are approximate.", "A shell's centre is the mean energy of the middle 80% of its filled states, over all its element's atoms, and its marks are the means around their 10% and 90% points. Its count includes its share of the bonds, so a formally empty shell has one too.", "What a shell has below the lowest energy that is counted, as in the 2s bands of N, O and F, is left out, so its count can be short.", "Energies are from the valence-band top, and states are counted down to −12 eV. A shell may have gaps between its marks, so its centre is a mean and needn't be a level. Weight in a distant band can pull a mark far out, and the centre too.", "The shares of the highest filled and the lowest empty state are means over any states that are degenerate with them. Those within 0.3 eV can differ, since a flatter band nearby can outweigh that state.", "The rest of the states lies in shells that aren't named, such as most elements' outer s, or in no orbital, as between the atoms. Most metals' empty p shells aren't projected on, so their neighbours' counts and shares take in part of that weight.", "The remaining notes are on the crystal's structure and ground state.", "The gap in r²SCAN+rVV10 is typically 20 to 30% too narrow, by our tests."], "values": {"filled_shells": {"H 1s": {"electrons_per_atom": 0.5, "centre_eV": -6.25, "lower_mark_eV": -8.6, "upper_mark_eV": -1.9}, "C 2p": {"electrons_per_atom": 2.2, "centre_eV": -5.5, "lower_mark_eV": -9.1, "upper_mark_eV": -1.3}, "O 2p": {"electrons_per_atom": 4.8, "centre_eV": -3.3, "lower_mark_eV": -7.4, "upper_mark_eV": -0.5}}, "shares_within_0.3_eV_of_the_valence_band_top_percent": {"O 2p": 80, "C 2p": 15, "H 1s": 2, "the rest": 3}, "shares_within_0.3_eV_of_the_conduction_band_bottom_percent": {"C 2p": 49, "O 2p": 34, "H 1s": 8, "the rest": 9}, "shares_of_the_highest_filled_state_percent": {"O 2p": 77, "C 2p": 19, "the rest": 4}, "shares_of_the_lowest_empty_state_percent": {"C 2p": 49, "O 2p": 31, "H 1s": 8, "the rest": 12}}, "structure": {"cell": {"a": 6.07, "b": 7.18, "c": 8.918, "alpha": 103.93, "beta": 91.16, "gamma": 100.55}, "sites": [["Li", "2i", 0.1472, 0.3957, 0.395], ["Li", "2i", 0.1608, 0.0025, 0.7727], ["H", "2i", 0.0984, 0.2337, 0.1085], ["H", "2i", 0.1371, 0.7062, 0.8523], ["H", "2i", 0.1344, 0.5829, 0.1282], ["H", "2i", 0.2226, 0.1633, 0.5191], ["H", "2i", 0.2565, 0.9187, 0.1267], ["H", "2i", 0.4497, 0.3071, 0.5526], ["H", "2i", 0.4684, 0.4872, 0.1985], ["H", "2i", 0.4582, 0.0728, 0.3495], ["C", "2i", 0.1028, 0.7469, 0.3566], ["C", "2i", 0.2496, 0.6754, 0.2253], ["C", "2i", 0.3807, 0.8447, 0.1669], ["C", "2i", 0.4948, 0.2369, 0.9741], ["O", "2i", 0.0096, 0.1282, 0.6586], ["O", "2i", 0.0128, 0.7554, 0.812], ["O", "2i", 0.1002, 0.6702, 0.4693], ["O", "2i", 0.2851, 0.1837, 0.9679], ["O", "2i", 0.3381, 0.2349, 0.4668], ["O", "2i", 0.3872, 0.5641, 0.2811], ["O", "2i", 0.3858, 0.6446, 0.9132], ["O", "2i", 0.4654, 0.0236, 0.7185]], "relaxed_in": "r²SCAN+rVV10", "starting_structure": "a measured one from the Crystallography Open Database"}, "ground_state": {"method": "r²SCAN+rVV10", "program": "our DFT code", "energy_above_hull_meV_per_atom": 91, "magnetic_order": "none"}, "run_times": {"this_property": ["Our DFT code, r²SCAN+rVV10 single point with density of states (44 atoms, 60 k-points, 560-point k-mesh for the density of states): 61 s on 16 vCPUs (AMD EPYC)."]}}